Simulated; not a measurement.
{"formula": "SrY3Zn4", "space_group": "P4/mmm", "property": "relaxed structure and formation energy", "method": {"name": "r²SCAN", "program": "dft", "known_error": "On alloys and other crystals with few anions or none in our tests, it missed measured formation enthalpies by 0.05 eV per atom and volumes by 1.5% on average. Its competing phases and elements may have used any of our builds. Put on one zero, their energies agreed within 0.13 meV per atom in nine of ten, but about one magnetic run in fifty ended in another state."}, "notes": ["A learned potential took the relaxation's first steps, and DFT finished it. No distortion of lower symmetry was looked for, except any that an order of spins or orbitals brings, so the crystal may be unstable against one.", "The hull is built from a list of measured and predicted phases of these elements, in the same method. Most of those were relaxed by a learned potential and then loosely by DFT, which in a few left the potential's cell as it was.", "In our tests the cohesive energies of 22 transition metals missed by 0.4 eV per atom on average, and a compound carries its elements' errors in proportion.", "The states at the Fermi level are averaged over about 0.1 eV.", "A label such as Y1 counts that element's sites, in the structure's order.", "The formation energy is relative to fcc Sr (ferromagnetic in r²SCAN, unlike the real metal; the moments lower that metal by about 8 meV per Sr atom), hcp Y (ferromagnetic in r²SCAN, unlike the real metal; the moments lower that metal by about 40 meV per Y atom) and hcp Zn.", "Our list of phases has no other structure of this formula, so none was compared."], "values": {"formation_energy_eV_per_atom": -0.295, "energy_above_hull_meV_per_atom": 68, "cohesive_energy_eV_per_atom": 2.8, "band_gap_eV": 0.0, "states_at_fermi_level_per_eV_per_atom": 0.75, "unenhanced_sommerfeld_coefficient_mJ_per_K2_per_mol_of_atoms": 1.76, "density_g_per_cm3": 5.33, "volume_Å3_per_atom": 23.97, "magnetic_order": "none", "dimensions_of_bonding": 3, "is_polar": false, "nearest_neighbours_Å": {"Y–Zn": 3.06, "Sr–Zn": 3.24}, "neighbours": {"Sr": "8 Zn at 3.24 Å and 6 Y (2 at 3.62 and 4 at 3.64 Å)", "Y1": "8 Zn at 3.06 Å, 2 Sr at 3.62 Å and 4 Y at 3.64 Å", "Y2": "8 Zn at 3.24 Å, 2 Y at 3.62 Å and 4 Sr at 3.64 Å", "Y3": "8 Zn at 3.06 Å and 6 Y (2 at 3.62 and 4 at 3.64 Å)", "Zn": "6 Y (4 at 3.06 and 2 at 3.24 Å), 2 Sr at 3.24 Å and 1 Zn at 3.30 Å"}, "lowest_mixture_of_other_formulas": [{"formula": "YZn", "space_group": "Pm-3m", "share_of_atoms": 0.5, "formation_energy_eV_per_atom": -0.385, "structure_is_from": "the Materials Project"}, {"formula": "YZn2", "space_group": "Imma", "share_of_atoms": 0.375, "formation_energy_eV_per_atom": -0.453, "structure_is_by_analogy": true}, {"formula": "Sr", "share_of_atoms": 0.125}], "energy_above_that_mixture_meV_per_atom": 68}, "structure": {"cell": {"a": 5.15, "c": 7.23}, "sites": [["Sr", "1a", 0, 0, 0], ["Y", "1b", 0, 0, 0.5], ["Y", "1c", 0.5, 0.5, 0], ["Y", "1d", 0.5, 0.5, 0.5], ["Zn", "4i", 0, 0.5, 0.2718]], "relaxed_in": "r²SCAN", "before_relaxation": {"source": "a calculated one from the Alexandria database", "space_group": "P4/mmm", "cell": {"a": 5.162, "c": 7.295}, "sites": [["Sr", "1a", 0, 0, 0], ["Y", "1b", 0, 0, 0.5], ["Y", "1c", 0.5, 0.5, 0], ["Y", "1d", 0.5, 0.5, 0.5], ["Zn", "4i", 0, 0.5, 0.2687]]}}, "notes_on_the_results": {"notes": ["No lower state came from starting with parallel or opposed spins."]}, "run_times": {"relaxation_and_ground_state": ["The learned potential PET-MAD, first guess at the structure, which DFT may not use (8 atoms): 10 s on 4 vCPUs (AMD EPYC).", "r²SCAN single point, 12 runs: from 7 s (8 atoms, 200 k-points, light settings) to 39 s (16 atoms, 100 k-points, spin-polarised, light settings) on 4 vCPUs (AMD EPYC), summing to 2.9 min.", "r²SCAN single point, 2 runs (16 atoms, spin-polarised, light settings): 13 s (5×5×5 k-mesh) and 14 s (96 k-points) on 16 vCPUs (AMD EPYC).", "r²SCAN relaxation (8 atoms, 192 k-points, 5 steps): 15 s on 4 vCPUs (AMD EPYC).", "r²SCAN single point with band energies (8 atoms, 256 k-points, bands at 138 k-points): 7 s on 16 vCPUs (AMD EPYC).", "Together these used 22 vCPU-minutes."]}}